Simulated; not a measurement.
{"fragment": "CH2", "formula": "CH2", "covered_by": "(MeCp)*, 3 in the cell, or 1.9 a nm²", "abbreviations": {"MeCp": "methylcyclopentadienyl, C6H7"}, "face": "Ru(0001)", "about": "Part of a network of reactions for the thermal atomic layer deposition of Ru on itself. The slab was cut from the crystal at rev-vdW-DF2's lattice (a = 2.711, c = 4.276 Å), and is 6.4 Å thick, with its lowest 50% of atoms held. In rev-vdW-DF2's tests of this slab with Cl, CO and an adatom, a finer k-mesh than the energies' moved an energy of adsorption by up to 0.01 eV (0.5%), a wider cell (where the site was the same) by 0.01 eV (0.6%), and more held layers by 0.07 eV (3.3%), where the percentages are of those energies' mean size.", "method": "Plane-wave PAW DFT in our DFT code. rev-vdW-DF2 made the structures and vibrations, from starts that learned potentials proposed, and r²SCAN+rVV10, optB88-vdW and RPBE are single points on those structures. optB88-vdW is close kin to rev-vdW-DF2, so their agreement shows little. RPBE has no dispersion, so it binds large fragments too weakly, to the slab and to each other. A star marks what is adsorbed. Energies are electronic, with no zero-point energy unless they say so. PET-MAD ran with D3 dispersion. The slab is Ru100, with its lowest 50 atoms held, in a cell of 1.59 nm² by 22.5 Å, with a dipole correction. Its k-mesh is 2×2 shifted for structures and 3×3 shifted for energies, which are extrapolated from a Gaussian smearing of 0.2 eV. Each energy had a search for lower electronic states. rev-vdW-DF2's also tested for a magnet, and the other methods have spin only where it found one. In a bond or a structure the slab's atoms are marked (s) and the layer's (l), and z is from the slab's highest atom under the layer alone. Atoms count as bonded within 1.22 times the sum of their covalent radii plus 0.1 Å, and hollows of different stacking aren't told apart. Wavenumbers are with the slab held still, so by the reduced mass the stretch of a bond to one of its atoms is too low, by up to about half where that atom is much the lighter. The layer is held still too, so the stretch of a heavy atom's bond to one of its light atoms can be several times too low. The layer's copies are spectators, and whatever the equation names is added to them. Every structure has that same count, which stay whole on the slab but are arranged anew, and its energy is taken against the layer alone, as its own search arranged it, which needn't be the lowest way. What is added can squeeze the spectators into the rest of a small cell, which can cost more than on a wide face at this coverage. Only a metal atom that is added, bare or in a complex, may bond to spectators, and not if one of its ligands is their like. Any other bond to one counts as another species, and so as another step. Whether such a layer would form, or last at a process's temperature, isn't tested here.", "the_layer_alone_in_rev-vdW-DF2": {"copies_by_their_bonds": {"C to 1 Ru (×5)": 2, "C to 1 Ru (×4); C to 2 Ru": 1}}, "known_errors": ["Against 9 binding energies of H, O and small molecules on Ru, Rh and Ir, derived from measurements, the mean absolute error was 0.33 eV (29% of the mean size) in rev-vdW-DF2, 0.49 (43%) in r²SCAN+rVV10, 0.33 (29%) in optB88-vdW and 0.29 (25%) in RPBE. In rev-vdW-DF2, all of them were too strong. RPBE's error is mostly that of NH₃ and two alkanes, which it binds too weakly or not at all. In rev-vdW-DF2, 7 differences between them of over 0.2 eV (0.61 on average) were 25% off, and 100% had the right sign. So rev-vdW-DF2 missed our pass mark (0.2 eV and 25%, with differences under 50% off and 85% right in sign). Trends between faces are barely tested. No measured case had a halogen, a precursor or a large ligand, or was on Mo or a compound.", "That check is of clean faces. Among spectators only two values were checked, water's binding among O on Ru and CO's barrier to burning among O on Rh (with 0.44 of a layer, against the measured 0.5), and the mean absolute error was 0.18 eV (20% of the mean size) in rev-vdW-DF2, 0.33 (37%) in r²SCAN+rVV10, 0.18 (21%) in optB88-vdW and 0.27 (30%) in RPBE. These are too few for a pass.", "A lower arrangement may exist. A fragment that is no step's reactant has seldom had such a start.", "Of 161 random states and tops on covered faces, a search twice as long from another seed found one lower by over 0.1 eV for 29 (18%), by 1.12 eV at most, and only a higher one for 25. It found one for 1 of the 2 that had none.", "In 14 random cases with no spin in the narrower cells, VASP's r²SCAN+rVV10 gave the saddles' heights over their two ends within 0.008 eV of this program's on average (1.0% of their mean size), and 0.04 eV at worst."], "search": "The learned potential PET-MAD relaxed 73 starts, and then 32 changes to the lowest. Some were set aside, as a spectator broke up (17 starts); it bonded to a spectator (2 starts). Another learned potential relaxed the lowest again. DFT relaxed 4 of the proposed structures.", "reaction": "CH4(g) → CH2* + H2(g)", "its_energy_eV": {"covered": {"rev-vdW-DF2": 0.51, "r²SCAN+rVV10": 0.49, "optB88-vdW": 0.59, "RPBE": 1.07, "range": "0.58 eV, 87% of their mean size (0.10 eV without RPBE)", "signs": "agree"}, "clean": {"rev-vdW-DF2": 0.4, "r²SCAN+rVV10": 0.37, "optB88-vdW": 0.51, "RPBE": 0.94}}, "rise_from_the_clean_face_eV": {"rev-vdW-DF2": 0.1, "r²SCAN+rVV10": 0.12, "optB88-vdW": 0.09, "RPBE": 0.13, "range": "0.04 eV, 36% of their mean size (0.03 eV without RPBE)", "signs": "agree"}, "in_rev-vdW-DF2": {"bonded": "C to 3 Ru; H to 1 Ru", "bonded_on_the_clean_face": "C to 3 Ru; H to 1 Ru", "bonds_to_the_slab_Å": {"C1–Ru(s)": [2.06, 2.08, 2.17], "H3–Ru(s)": [1.82]}, "own_bonds_Å": {"C1–H2": 1.1, "C1–H3": 1.22}, "bader_charge_e": -0.5, "bader_charges_e": {"C1": -0.52, "H2": 0.06, "H3": -0.04}, "work_function_eV": {"the_layer_alone": 3.84, "with_it": 3.77}, "wavenumbers_cm-1": "305 358 420 500 647 664 1519 1886 2942", "to_the_nearest_spectators_Å": ["H3–H(l) 2.59", "H3–H(l) 3.12", "C1–H(l) 4.06"], "structure_Å": "C1 0.00 0.00 1.31; H2 0.40 0.19 2.32; H3 -1.02 -0.58 1.65; Ru(s) -1.42 -0.82 -0.10; Ru(s) 1.34 -0.85 -0.03; Ru(s) -0.07 1.56 -0.05; H(l) -2.25 -2.67 2.54; H(l) -3.90 -1.37 2.56; H(l) -2.09 3.26 2.53"}, "notes": ["Some of the clean face's values are from a cell of another width."], "run_times": ["a search for a fragment's layers with the learned potential PET-MAD (217 atoms): 6,153 s on 16 vCPUs (AMD EPYC).", "anneals by molecular dynamics, and relaxations with a learned potential, and not DFT (139 atoms): 61 s on one shared H100.", "relaxations with a learned potential, and not DFT, 2 runs (139 to 142 atoms): 2 s each on one shared H100.", "rev-vdW-DF2 relaxation of a slab in our DFT code, 8 runs (139 to 142 atoms): 289 to 1,192 s each on 16 vCPUs (AMD EPYC, Intel Xeon).", "rev-vdW-DF2 single point on a slab in our DFT code, with a search for lower electronic states, 4 runs (139 to 142 atoms): 71 to 1,580 s each on 16 vCPUs (AMD EPYC, Intel Xeon).", "a search for a fragment's poses with the learned potential PET-MAD (103 atoms): 221 s on 16 vCPUs (Intel Xeon).", "a search for a fragment's poses among spectators with the learned potential PET-MAD (142 atoms): 628 s on 16 vCPUs (Intel Xeon).", "r²SCAN+rVV10 single point on a slab in our DFT code, with a search for lower electronic states, 2 runs (139 to 142 atoms): 377 to 757 s each on 16 vCPUs (AMD EPYC, Intel Xeon).", "optB88-vdW single point on a slab in our DFT code, with a search for lower electronic states, 2 runs (139 to 142 atoms): 137 to 303 s each on 16 vCPUs (Intel Xeon).", "RPBE single point on a slab in our DFT code, with a search for lower electronic states, 2 runs (139 to 142 atoms): 64 to 81 s each on 16 vCPUs (AMD EPYC).", "rev-vdW-DF2 force constants of an adsorbate by finite differences in our DFT code (142 atoms): 1,330 s on 16 vCPUs (Intel Xeon)."]}